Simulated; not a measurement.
{"formula": "Mg4Ru5P2", "space_group": "Pbam", "property": "electric field gradients and quadrupole couplings", "method": {"name": "r²SCAN", "program": "dft", "known_error": "In our tests on 74 crystals, 83 quadrupole couplings of various elements lay typically 10% from the measured ones, and within 25% four times in five, though small ones can be far off."}, "notes": ["The gradients are for atoms at rest. Vzz is the tensor's principal value of largest size. A coupling is the size of eQVzz/h, for the isotope's tabulated quadrupole moment Q (Stone, IAEA, INDC(NDS)-0833, 2021). A site's number counts its element's sites in the structure's order."], "caution": "Some of these results are doubtful; see the notes after them.", "structure": {"cell": {"a": 8.893, "b": 11.937, "c": 3.086}, "sites": [["Mg", "4g", 0.0148, 0.3696, 0], ["Mg", "4g", 0.1446, 0.1538, 0], ["Ru", "2b", 0, 0, 0.5], ["Ru", "4h", 0.1584, 0.7828, 0.5], ["Ru", "4h", 0.1804, 0.513, 0.5], ["P", "4g", 0.1763, 0.9211, 0]], "relaxed_in": "r²SCAN", "starting_structure": "a calculated one from the Alexandria database"}, "values": {"sites": {"Mg1": {"Vzz_1e21_V_per_m2": 1.32, "asymmetry": 0.61, "Vzz_axis": "at 35° to its shortest bond (to Ru)", "isotope": "25Mg", "quadrupole_coupling_size_MHz": 6.35, "highest_NQR_line_MHz": 1.79}, "Mg2": {"Vzz_1e21_V_per_m2": 0.8, "asymmetry": 0.3, "Vzz_axis": "at 78° to its shortest bond (to Ru)", "isotope": "25Mg", "quadrupole_coupling_size_MHz": 3.87, "highest_NQR_line_MHz": 1.14}, "Ru1": {"Vzz_1e21_V_per_m2": -7.27, "asymmetry": 0.74, "isotope": "101Ru", "quadrupole_coupling_size_MHz": 80.9, "highest_NQR_line_MHz": 22.3}, "Ru2": {"Vzz_1e21_V_per_m2": -4.42, "asymmetry": 0.71, "isotope": "101Ru", "quadrupole_coupling_size_MHz": 49.2, "highest_NQR_line_MHz": 13.7}, "Ru3": {"Vzz_1e21_V_per_m2": 4.68, "asymmetry": 0.7, "isotope": "101Ru", "quadrupole_coupling_size_MHz": 52.0, "highest_NQR_line_MHz": 14.5}, "P": {"Vzz_1e21_V_per_m2": 2.8, "asymmetry": 0.01}}}, "ground_state": {"method": "r²SCAN", "program": "dft", "energy_above_hull_meV_per_atom": 31, "magnetic_order": "none"}, "notes_on_the_results": {"notes": ["At Ru1, Ru2, Ru3 and P, a coarser mesh of k-points may change the gradient by up to a quarter, or by 0.04 × 10²¹ V/m² where it is small."]}, "run_times": {"this_property": ["r²SCAN single point with electric field gradients, 2 runs (22 atoms): 19 s (264 k-points) and 27 s (560 k-points) on 16 vCPUs."]}}